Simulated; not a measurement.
{"formula": "Hf2TaRh5", "space_group": "Pbam", "property": "optical response and colour of a metal", "method": {"name": "r²SCAN", "program": "dft", "known_error": "In our tests on 21 metals, its reflectance near 633 nm missed the measured one by 4 percentage points in the median, but by 19 to 28 in copper, TiN and AuAl₂, and in an earlier test by 38 in VN."}, "notes": ["The spectrum is that of independent particles, without local fields or spin–orbit coupling. The free electrons' damping isn't calculated, but taken as 0.1 eV. The transitions between bands are smeared by 0.1 eV, and their lifetimes, which would smooth peaks and dips, are left out.", "A reflectance is a flat surface's at normal incidence, and the colour is that of its mirror reflection in daylight. They and ε are means over polarisations. The film is free-standing and has that mean ε, and the sunlight is AM1.5G. The sphere is far smaller than the wavelength, and a value for a range is a mean over photon energy.", "The lowest plasmon is taken as the first energy at which ε₁ rises through zero with an ε₂ under 2, or under 5 if that zero is sharp. The strongest peak of energy loss can lie far higher. Over 8 eV ε₁ often grazes zero, so the plasmon can be many eV wide, and another zero could have counted. Its energy hasn't been tested against measurement."], "structure": {"cell": {"a": 5.542, "b": 10.814, "c": 4.236}, "sites": [["Hf", "4g", 0.1616, 0.3544, 0], ["Ta", "2b", 0, 0, 0.5], ["Rh", "2d", 0, 0.5, 0.5], ["Rh", "4g", 0.1815, 0.1036, 0], ["Rh", "4h", 0.093, 0.7619, 0.5]], "relaxed_in": "r²SCAN", "starting_structure": "a guess, made by putting other elements into another crystal's structure, and relaxing or resizing it with learned potentials"}, "values": {"unscreened_plasma_energy_of_free_electrons_eV": 2.87, "least_unscreened_plasma_energy_over_polarisations_eV": 2.53, "polarisation_of_plasmon_and_onset": "along b", "lowest_plasmon_eV": 11.38, "interband_onset_eV": null, "reflectance_percent": {"450 nm": 49, "550 nm": 50, "633 nm": 53, "650 nm": 53}, "permittivity_at_633_nm": {"ε1": 5.9, "ε2": 23}, "interband_ε2": {"0.5 eV": 66, "0.75 eV": 56, "1 eV": 38, "1.25 eV": 31, "1.5 eV": 26, "2 eV": 23, "3 eV": 18, "5 eV": 16}, "colour_CIELAB": {"L*": 76, "a*": 1, "b*": 1, "C*": 2}, "sunlight_absorbed_by_an_opaque_piece_percent": 44, "daylight_through_a_10_nm_film_percent": 21, "width_of_hyperbolic_range_eV": 0.0, "absorption_of_a_small_sphere_in_water_um2_per_um3": {"400 to 700 nm": 11, "700 to 1350 nm": 4.4}, "mean_interband_ε2_from_800_to_2500_nm": 43}, "ground_state": {"method": "r²SCAN", "program": "dft", "energy_above_hull_meV_per_atom": 0, "magnetic_order": "none"}, "notes_on_the_results": {"notes": ["The free electrons' plasma energy is 2.87 eV (2.5 along a, 3.2 along b and 2.8 along c). The plasmon is given for light polarised along b, where the crystal conducts best. That polarisation's ε₁ first rises through zero at 0.36 eV, but with an ε₂ of 87 that is too damped to count as a plasmon. The lowest zero that is sharp, or has little loss, is the plasmon at 11.38 eV.", "For light polarised along b, the ε₂ of the transitions between bands is already over 1 at 0.3 eV, the lowest energy that is looked at, so no onset is given. A clear window, in which it stays under 1 just above the plasmon, is looked for only where the plasmon lies under 5 eV.", "At 633 nm, depending on the polarisation, it reflects 56% along a, 48% along b and 54% along c, a contrast of 7 points by the unrounded values.", "The absorption of a small sphere of it in water has no strong, clear peak between 0.5 and 5 eV, but rises to 33 μm² per μm³ by 5 eV. The sphere's plasmon needs ε₁ near −3.5 and a small ε₂.", "From 0.66 eV to 1.54 eV, ε₁ is negative for one polarisation and positive for another, and that is the widest of several such stretches. But to count as hyperbolic it has to be larger in size than ε₂ in both, and no such range is 0.05 eV wide. Within that stretch it comes nearest at 0.90 eV, where ε is 11 + 39i along a, −13 + 51i along b and 7.2 + 43i along c."]}, "run_times": {"this_property": ["r²SCAN single point with independent-particle optics (16 atoms, 240 k-points, 120-point k-mesh for the optics, 309 bands, k·p interpolation between the k-points): 10 min on 4 vCPUs (Intel Xeon)."]}}